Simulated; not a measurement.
{"formula": "Hf6Co5", "space_group": "Immm", "property": "Bader charges", "method": {"name": "r²SCAN, with Bader's analysis of the density", "program": "our DFT code", "known_error": "In our tests on over 100 crystals, our DFT code's and VASP's mean charges of an element differed by 0.01 e in the median, and by about 0.3 e at most, in perchlorates, where our DFT code's match a calculation with all the electrons."}, "notes": ["Sites are numbered by element in the order of the structure's list, and are given only where an element's atoms differ by 0.05 e or more.", "A Bader charge is not an oxidation state: in a salt it's usually smaller, and in an alloy it also counts how the atoms share the space.", "Our own script averages the atoms' charges, and gives any maximum of the density on a bond between two like atoms of a non-metal or metalloid to those atoms.", "Electrons between the atoms, as in an electride, count as an atom's unless the density has a maximum there.", "The values leave out spin–orbit coupling.", "The remaining notes are on the crystal's structure and ground state.", "r²SCAN puts the magnetic metals Cr, Fe and Co too low in energy beside many of their compounds, so one that has been made can seem unstable, most of all where that element is among its competing phases.", "r²SCAN can give a metal moments that are too large, or that the real one lacks, and can choose the wrong order."], "values": {"mean_charges_e": {"Hf": 1.29, "Co": -1.55}, "charges_of_unlike_sites_e": {"Hf1": 1.24, "Hf2": 1.32, "Co1": -1.73, "Co2": -1.27, "Co3": -1.75}, "mean_basin_volumes_Å3": {"Hf": 15.2, "Co": 18.7}}, "structure": {"cell": {"a": 4.431, "b": 6.283, "c": 13.275}, "sites": [["Hf", "4g", 0, 0.2562, 0], ["Hf", "8l", 0, 0.2459, 0.3366], ["Co", "2b", 0, 0.5, 0.5], ["Co", "4i", 0, 0, 0.1671], ["Co", "4j", 0.5, 0, 0.3276]], "relaxed_in": "r²SCAN", "starting_structure": "a calculated one from the Alexandria database"}, "ground_state": {"method": "r²SCAN", "program": "our DFT code", "energy_above_hull_meV_per_atom": 98, "magnetic_order": "ferromagnetic"}, "run_times": {"this_property": ["Our DFT code, r²SCAN single point with Bader charges (11 atoms, 480 k-points, spin-polarised): 2.0 min on 16 vCPUs (Intel Xeon)."]}}